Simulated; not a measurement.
{"material": "amorphous SiO₂/largely crystalline HfO₂ with an oxide layer of 75% Lu and 25% Pm", "family": "dipole layers between amorphous silica and largely crystalline hafnia", "design": {"dopant": "Pm", "codopant": "Lu", "share": 75}, "added_cations_1e14_per_cm2": {"Lu": 5.44, "Pm": 1.81}, "method": "Learned potentials made this structure. NEP89 quenched the two films, and PET-MAD relaxed them, and then, with every mass set to 25 u, melted the middle of the stack at 5000 K, held it at 3200 K for 4.5 ps, cooled it to 1400 K in 9 ps and then to 100 K, and relaxed it. r²SCAN in our DFT code at 500 eV (PAW, Γ point, dipole correction) then relaxed it for up to 12 steps, towards 0.12 eV/Å. Atoms tagged 0 stayed where the potentials put them, and those tagged 2 moved as one body. The undoped stacks' and crystalline oxides' values were calculated beforehand in our DFT code, with the same PAW files. A threshold shift is the vacuum step of a blank, which is the same stack with a layer of HfO₂, less this stack's. The learned potential is poor for open 4f shells, so it melted La in place of Pm, and only the DFT relaxation tells the two apart. There Pm is trivalent, with its 4f electrons held in the core, so their levels are left out of the gap.", "check_against_measurements": "This method missed its check: for six elements, differences between mean shifts were 0.32 V off, where 0.25 was allowed and predicting no change gives 0.44. That supports a large change's direction, and not its size. The other quantities are unchecked. No measured shift was compared for Lu. No measured shift was compared for Pm.", "limits": "There is no silicon channel, gate metal or fixed charge, and the layer was put at the interface by hand. The potentials have no explicit long-range electrostatics. PET-MAD's energies favour large dipoles more than r²SCAN's do, so it probably exaggerates differences between layers. The slab's free faces can set its gap. The melt's height is fixed by an assumed volume for each oxide, which the added thickness mostly repeats.", "note": "This is one small glass. Its step scatters from glass to glass by 0.6 to 1.2 V, depending on the layer, so only the mean of many is a prediction. A state's shares are as our DFT code divides it among the atoms, and another division would give other shares.", "caution": "Some of these results are doubtful; see the notes after them.", "zero_of_the_shifts": "The blank only adds HfO₂ to HfO₂, which should shift nothing, yet its vacuum step lies 0.26 ± 0.05 V from that of the stack with no layer, for an unknown cause. So the zero of these shifts is unsure by about that much, and those from the blank were mostly more negative than the measured ones.", "threshold_shift_of_all_cells_V": {"mean": -0.288, "standard_error": 0.068, "cells": 128, "mean_from_the_stack_with_no_layer": -0.024}, "r2SCAN": {"vacuum_step_hafnia_less_silica_eV": -1.455, "slab_gap_eV": 4.28, "highest_filled_state_shares": {"Si": 0.0, "O": 0.91, "Hf": 0.03, "Lu": 0.06, "Pm": 0.0}, "lowest_empty_state_shares": {"Si": 0.0, "O": 0.39, "Hf": 0.6, "Lu": 0.0, "Pm": 0.0}, "threshold_shift_V": -0.073, "largest_force_left_eV_per_angstrom": 0.103, "dopants": {"Lu": {"effective_coordination_number": 5.37, "oxygen_bond_angstrom": 2.207, "share_of_its_oxygens_on_Si": 0.56, "share_of_its_oxygens_on_Hf": 0.56}, "Pm": {"effective_coordination_number": 4.85, "oxygen_bond_angstrom": 2.342, "share_of_its_oxygens_on_Si": 0.91, "share_of_its_oxygens_on_Hf": 0.18}}, "Si_O_Si_bridges": 37, "oxygens_on_one_Si": 22, "O_O_bonds": 0}, "structure_from_the_learned_potentials": {"cell_angstrom": [10.5, 10.5, 29.0], "elements": "Si O O O O O O O O O Si O Si O O Si Si Si O O O O Si O O O O O Si O O Si O O O Si Si O O O O O O O O Si O Si O O Si Si Si O Si Si Si Si O O Si O O Si O O O Si O O Si O O O Hf Hf Hf O O Hf Hf O O O O Hf O O O Hf O O Hf O O O Hf O O Hf Hf Hf O Hf O O O O Hf O Hf O O O Hf Hf O O O O Hf O Hf O Hf O O O O Hf O O O O O O O Hf O O O O Hf Hf O Lu O O O O O O Lu O O Lu Lu O Lu Pm Lu Pm O O", "tags": "10111111100010110000100100100100111111000100100010111111100011001100011121121111111122221112121212122121122122222111212221212212122211211121122211111111111111111111", "positions_angstrom": [[8.768, 2.038, 13.994], [1.604, 3.578, 8.563], [8.992, 1.48, 9.778], [2.306, 0.306, 14.587], [8.924, 3.54, 14.609], [8.428, 9.552, 9.695], [8.626, 2.166, 12.372], [8.716, 8.868, 15.402], [5.46, 10.136, 10.683], [5.848, 6.997, 8.926], [1.526, 3.075, 7.03], [8.261, 9.441, 5.299], [9.739, 1.984, 11.134], [1.726, 1.472, 6.965], [3.886, 9.714, 16.34], [0.83, 7.069, 11.037], [8.939, 3.014, 5.945], [4.393, 4.19, 6.972], [9.164, 0.213, 7.422], [5.529, 4.785, 5.914], [2.961, 9.744, 10.049], [5.599, 0.946, 6.128], [9.341, 0.075, 5.805], [1.759, 7.066, 12.364], [7.541, 5.536, 7.484], [2.897, 3.779, 6.367], [3.994, 1.686, 9.852], [0.413, 10.182, 5.543], [8.28, 0.438, 8.743], [0.972, 5.609, 10.331], [4.138, 5.215, 8.205], [7.196, 8.347, 5.931], [1.667, 6.586, 15.71], [9.892, 7.775, 11.535], [3.509, 1.627, 12.478], [3.886, 0.149, 15.04], [2.259, 8.731, 8.985], [7.37, 1.377, 14.552], [1.435, 9.415, 7.783], [3.192, 10.084, 5.894], [8.231, 4.339, 5.242], [0.472, 1.273, 11.855], [5.116, 2.912, 7.668], [6.744, 0.899, 8.458], [8.351, 6.926, 9.699], [7.1, 5.345, 5.924], [7.702, 2.66, 6.969], [7.386, 6.855, 8.427], [3.301, 7.635, 8.406], [7.171, 6.848, 5.244], [1.164, 4.037, 10.053], [4.307, 6.556, 9.092], [5.866, 5.532, 14.668], [5.712, 3.953, 14.639], [4.324, 0.086, 9.679], [1.9, 7.747, 16.793], [8.497, 8.242, 10.685], [1.708, 10.411, 6.526], [7.702, 8.119, 7.461], [9.097, 1.572, 5.154], [3.773, 2.573, 11.182], [10.298, 3.433, 10.622], [4.488, 10.1, 8.124], [6.295, 1.896, 7.266], [1.096, 8.046, 9.813], [1.58, 0.69, 18.141], [5.653, 8.899, 5.949], [4.717, 10.113, 6.514], [10.487, 3.394, 6.456], [2.47, 3.602, 10.973], [8.942, 5.144, 14.818], [4.89, 3.568, 11.797], [4.603, 5.917, 23.846], [6.573, 5.888, 20.195], [0.908, 0.643, 16.232], [6.042, 9.42, 22.32], [10.141, 0.603, 19.362], [8.662, 7.307, 18.315], [1.332, 2.477, 15.712], [7.022, 0.73, 19.542], [2.343, 7.471, 19.713], [3.483, 5.764, 19.549], [6.149, 2.418, 20.248], [9.886, 1.023, 14.624], [2.162, 5.919, 23.795], [0.792, 2.419, 22.314], [9.854, 9.419, 23.846], [4.927, 0.67, 22.028], [1.226, 9.043, 16.104], [7.979, 0.16, 16.171], [2.441, 4.069, 13.778], [10.176, 7.669, 22.032], [4.934, 5.677, 18.044], [4.928, 7.668, 22.033], [4.968, 6.306, 13.556], [10.178, 4.17, 22.03], [4.796, 9.187, 18.0], [2.162, 2.419, 23.788], [6.626, 9.386, 16.918], [8.708, 4.167, 23.423], [6.045, 2.419, 22.324], [7.472, 3.953, 19.771], [9.854, 5.918, 23.846], [7.41, 7.818, 19.762], [0.948, 5.943, 20.194], [4.928, 4.168, 22.032], [2.203, 0.666, 21.832], [8.583, 9.805, 19.575], [0.793, 5.92, 22.32], [2.162, 9.422, 23.793], [3.456, 4.166, 23.42], [7.413, 2.422, 23.802], [7.456, 4.164, 21.839], [7.497, 5.912, 14.523], [2.079, 4.049, 19.646], [10.163, 5.849, 18.207], [7.455, 0.674, 21.839], [1.014, 2.265, 20.182], [7.454, 7.668, 21.838], [4.603, 9.418, 23.844], [3.456, 0.667, 23.418], [5.948, 7.483, 18.34], [6.042, 5.918, 22.322], [8.663, 2.007, 19.674], [3.457, 7.667, 23.422], [7.412, 9.422, 23.793], [4.727, 0.606, 18.693], [2.206, 4.17, 21.834], [9.65, 0.506, 17.308], [8.707, 7.668, 23.422], [9.856, 2.417, 23.843], [10.176, 0.668, 22.028], [3.439, 2.665, 19.244], [9.181, 4.728, 19.372], [4.603, 2.416, 23.846], [4.907, 10.213, 13.873], [3.351, 7.566, 17.606], [2.795, 0.713, 19.731], [7.413, 5.92, 23.795], [6.145, 9.384, 20.131], [5.65, 6.26, 16.13], [2.205, 7.668, 21.838], [0.792, 9.419, 22.318], [8.708, 0.668, 23.423], [6.246, 4.182, 18.157], [5.422, 2.162, 13.627], [1.162, 4.494, 17.916], [4.406, 1.658, 15.503], [9.197, 5.583, 16.388], [7.407, 8.311, 11.849], [6.99, 1.364, 17.574], [10.042, 5.851, 13.925], [7.539, 7.434, 16.474], [3.425, 9.199, 19.622], [3.855, 4.345, 17.027], [3.425, 5.336, 12.384], [4.986, 2.453, 17.507], [4.051, 6.513, 10.678], [1.659, 2.064, 13.46], [5.236, 8.511, 12.181], [2.124, 4.432, 15.85], [0.131, 7.967, 14.07], [0.924, 9.696, 20.218], [0.985, 7.504, 18.162]]}, "structure_after_r2SCAN": {"cell_angstrom": [10.5, 10.5, 29.0], "elements": "Si O O O O O O O O O Si O Si O O Si Si Si O O O O Si O O O O O Si O O Si O O O Si Si O O O O O O O O Si O Si O O Si Si Si O Si Si Si Si O O Si O O Si O O O Si O O Si O O O Hf Hf Hf O O Hf Hf O O O O Hf O O O Hf O O Hf O O O Hf O O Hf Hf Hf O Hf O O O O Hf O Hf O O O Hf Hf O O O O Hf O Hf O Hf O O O O Hf O O O O O O O Hf O O O O Hf Hf O Lu O O O O O O Lu O O Lu Lu O Lu Pm Lu Pm O O", "tags": "10111111100010110000100100100100111111000100100010111111100011001100011121121111111122221112121212122121122122222111212221212212122211211121122211111111111111111111", "positions_angstrom": [[8.528, 1.802, 13.829], [1.604, 3.578, 8.563], [8.969, 1.561, 9.655], [2.028, 0.009, 14.321], [8.63, 3.253, 14.563], [8.428, 9.585, 9.731], [8.472, 2.086, 12.23], [8.409, 8.562, 15.172], [5.426, 10.129, 10.703], [5.848, 6.997, 8.926], [1.526, 3.075, 7.03], [8.261, 9.441, 5.299], [9.632, 2.01, 11.044], [1.726, 1.472, 6.965], [3.562, 9.359, 16.054], [0.774, 7.054, 11.007], [8.939, 3.014, 5.945], [4.393, 4.19, 6.972], [9.164, 0.213, 7.422], [5.529, 4.785, 5.914], [2.965, 9.669, 10.056], [5.599, 0.946, 6.128], [9.341, 0.075, 5.805], [1.629, 6.981, 12.372], [7.541, 5.536, 7.484], [2.897, 3.779, 6.367], [3.913, 1.638, 9.731], [0.413, 10.182, 5.543], [8.28, 0.438, 8.743], [0.966, 5.596, 10.297], [4.138, 5.215, 8.205], [7.196, 8.347, 5.931], [1.313, 6.307, 15.45], [9.853, 7.777, 11.518], [3.376, 1.468, 12.29], [3.597, -0.19, 14.766], [2.245, 8.703, 8.97], [7.114, 1.1, 14.293], [1.435, 9.415, 7.783], [3.192, 10.084, 5.894], [8.231, 4.339, 5.242], [0.346, 1.227, 11.689], [5.116, 2.912, 7.668], [6.744, 0.899, 8.458], [8.365, 6.936, 9.682], [7.1, 5.345, 5.924], [7.702, 2.66, 6.969], [7.386, 6.855, 8.427], [3.29, 7.627, 8.359], [7.171, 6.848, 5.244], [1.071, 4.017, 10.022], [4.297, 6.564, 9.062], [5.588, 5.272, 14.512], [5.407, 3.697, 14.523], [4.303, 0.049, 9.677], [1.555, 7.454, 16.544], [8.456, 8.246, 10.679], [1.708, 10.411, 6.526], [7.702, 8.119, 7.461], [9.097, 1.572, 5.154], [3.658, 2.498, 11.062], [10.181, 3.488, 10.604], [4.488, 10.1, 8.124], [6.295, 1.896, 7.266], [1.073, 8.019, 9.79], [1.212, 0.346, 17.881], [5.653, 8.899, 5.949], [4.717, 10.113, 6.514], [10.487, 3.394, 6.456], [2.348, 3.513, 10.926], [8.668, 4.869, 14.616], [4.765, 3.465, 11.708], [4.151, 5.572, 23.574], [6.102, 5.528, 19.91], [0.583, 0.342, 15.952], [5.59, 9.075, 22.047], [9.738, 0.258, 19.087], [8.293, 6.972, 18.133], [1.102, 2.175, 15.491], [6.609, 0.391, 19.258], [1.942, 7.166, 19.456], [3.067, 5.447, 19.329], [5.726, 2.069, 19.976], [9.606, 0.744, 14.425], [1.71, 5.574, 23.522], [0.34, 2.074, 22.042], [9.402, 9.074, 23.573], [4.475, 0.325, 21.756], [0.897, 8.75, 15.835], [7.639, -0.143, 15.93], [2.264, 3.898, 13.64], [9.724, 7.324, 21.759], [4.615, 5.359, 17.889], [4.476, 7.323, 21.76], [4.775, 6.133, 13.406], [9.726, 3.825, 21.758], [4.425, 8.864, 17.736], [1.71, 2.075, 23.515], [6.305, 9.076, 16.716], [8.256, 3.823, 23.15], [5.593, 2.074, 22.052], [7.078, 3.585, 19.507], [9.402, 5.574, 23.573], [7.0, 7.513, 19.515], [0.506, 5.634, 19.922], [4.476, 3.823, 21.759], [1.751, 0.322, 21.56], [8.164, 9.465, 19.301], [0.341, 5.575, 22.047], [1.71, 9.078, 23.52], [3.004, 3.822, 23.148], [6.961, 2.077, 23.529], [7.004, 3.82, 21.566], [7.214, 5.619, 14.345], [1.702, 3.71, 19.383], [9.796, 5.543, 18.036], [7.003, 0.329, 21.566], [0.601, 1.93, 19.912], [7.002, 7.324, 21.566], [4.151, 9.073, 23.571], [3.004, 0.322, 23.145], [5.562, 7.187, 18.129], [5.59, 5.573, 22.049], [8.254, 1.653, 19.416], [3.005, 7.322, 23.149], [6.96, 9.077, 23.52], [4.34, 0.281, 18.408], [1.754, 3.826, 21.561], [9.3, 0.19, 17.05], [8.255, 7.323, 23.149], [9.404, 2.073, 23.57], [9.724, 0.323, 21.755], [3.05, 2.328, 19.01], [8.78, 4.349, 19.099], [4.151, 2.071, 23.574], [4.637, 9.834, 13.637], [2.987, 7.246, 17.362], [2.399, 0.382, 19.465], [6.961, 5.575, 23.522], [5.72, 9.068, 19.886], [5.35, 5.962, 15.978], [1.753, 7.324, 21.565], [0.34, 9.074, 22.046], [8.256, 0.324, 23.15], [5.898, 3.837, 17.89], [5.22, 1.95, 13.439], [0.768, 4.172, 17.678], [4.139, 1.309, 15.238], [8.948, 5.388, 16.152], [7.354, 8.248, 11.824], [6.624, 1.067, 17.294], [9.736, 5.518, 13.65], [7.245, 7.134, 16.257], [3.022, 8.88, 19.364], [3.493, 4.057, 16.866], [3.186, 5.253, 12.29], [4.622, 2.145, 17.245], [3.998, 6.535, 10.646], [1.547, 1.876, 13.291], [5.174, 8.334, 11.998], [1.788, 4.167, 15.681], [-0.171, 7.611, 13.956], [0.491, 9.332, 19.952], [0.614, 7.212, 17.889]]}, "notes_on_the_results": {"known_limit": "Where our DFT code holds a lanthanide's 4f shell in the core, it uses pslibrary's PAW files with an added f projector. That projector was set by agreement with VASP, so a repeat in VASP isn't wholly independent. "}, "run_times": ["melt and quench of 2 cells with the learned potential PET-MAD, 64 runs (164 atoms): 2,552 to 5,030 s each on 4 vCPUs (AMD EPYC, Intel Xeon).", "r²SCAN relaxation in our DFT code, 128 runs (164 atoms): 147 to 1,136 s each on 16 vCPUs (AMD EPYC, Intel Xeon).", "HSE06 single point in our DFT code, 4 runs (164 atoms): 464 to 1,301 s each on 16 vCPUs (AMD EPYC, Intel Xeon)."]}